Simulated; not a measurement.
{"formula": "LaY6Pd3", "space_group": "Cmc2_1", "property": "orbital make-up of the electronic states", "method": {"name": "r²SCAN, with Löwdin's projections of the states", "program": "our DFT code", "known_error": "In our tests on 61 crystals, our DFT code and VASP agreed within 0.05 eV on a centre and 1 point on a share nine times in ten, but another choice of orbitals often changes a share by 10 to 60% of itself, and typically moves a centre by 0.1 eV, or by 0.3 for an early metal's d and 0.7 for a metal's p."}, "notes": ["Our DFT code projects the states on free atoms' orbitals, made orthogonal by Löwdin's method, and our own script averages over energy, so counts and shares are approximate.", "A shell's centre is the mean energy of the middle 80% of its filled states, over all its element's atoms, and its marks are the means around their 10% and 90% points. Its count includes its share of the bonds, so a formally empty shell has one too.", "Energies are from the Fermi level, and states are counted down to −12 eV, or −17 for La 5d and Y 4d. A shell may have gaps between its marks, so its centre is a mean and needn't be a level. Weight in a distant band can pull a mark far out, and the centre too.", "Densities of states are of both spins, and are converged to about 5%, except beside narrow peaks and in dips. Those at the Fermi level are averaged over about 0.1 eV, so beside a steep edge they take in its tail.", "The rest of the states lies in shells that aren't named, such as most elements' outer s, or in no orbital, as between the atoms. Most metals' empty p shells aren't projected on, so their neighbours' counts and shares take in part of that weight.", "The d shells of La and Y are wide enough to take in part of the neighbours' states, so their weight in the filled states and at the Fermi level can be too high.", "The f shell of La is empty in the free atom, so its count is mixed in from other states, and its weight in the filled states and at the Fermi level depends much on the projection."], "values": {"filled_shells": {"La 5d": {"electrons_per_atom": 2.4, "centre_eV": -1.4, "lower_mark_eV": -3.8, "upper_mark_eV": -0.2}, "La 4f": {"electrons_per_atom": 0.1, "centre_eV": -1.48, "lower_mark_eV": -4.0, "upper_mark_eV": -0.1}, "Y 4d": {"electrons_per_atom": 1.9, "centre_eV": -1.55, "lower_mark_eV": -3.9, "upper_mark_eV": -0.2}, "Pd 4d": {"electrons_per_atom": 9.2, "centre_eV": -3.69, "lower_mark_eV": -4.1, "upper_mark_eV": -3.2}}, "states_at_the_fermi_level_per_eV_per_atom": 0.76, "mean_states_per_eV_per_atom_in_ranges_from_the_fermi_level": {"−1.5 to 0 eV": 0.73, "−0.3 to 0 eV": 0.87, "0 to 0.3 eV": 0.8, "0 to 1.5 eV": 1.22}, "shares_at_the_fermi_level_percent": {"Y 4d": 64, "La 5d": 12, "Pd 4d": 5, "La 4f": 1, "the rest": 18}, "states_at_the_fermi_level_per_eV_per_atom_of_its_element": {"La 5d": 0.91, "La 4f": 0.11, "Y 4d": 0.81, "Pd 4d": 0.13}}, "structure": {"cell": {"a": 11.354, "b": 13.308, "c": 7.335}, "sites": [["La", "4a", 0, 0.1856, 0], ["Y", "4a", 0, 0.2703, 0.4604], ["Y", "4a", 0, 0.4718, 0.1165], ["Y", "8b", 0.1714, 0.0411, 0.6194], ["Y", "8b", 0.2217, 0.311, 0.7706], ["Pd", "4a", 0, 0.0755, 0.3271], ["Pd", "8b", 0.1914, 0.3949, 0.4049]], "relaxed_in": "r²SCAN", "starting_structure": "a calculated one from the Alexandria database"}, "ground_state": {"method": "r²SCAN", "program": "our DFT code", "energy_above_hull_meV_per_atom": 53, "magnetic_order": "none"}, "notes_on_the_results": {"notes": ["Within 1.5 eV of the Fermi level the density of states, per eV and atom and averaged over about 0.1 eV, is highest (1.47) at +0.95 eV. Within 1.5 eV of the Fermi level it is lowest (0.41) at −1.10 eV."]}, "run_times": {"this_property": ["Our DFT code, r²SCAN single point with density of states (20 atoms, 80 k-points, 576-point k-mesh for the density of states): 4.7 min on 16 vCPUs (Intel Xeon)."]}}